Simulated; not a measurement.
{"formula": "Pd3Cu2Sn", "space_group": "Cmmm", "property": "Mössbauer parameters", "of": {"nucleus": "119Sn"}, "method": {"name": "r²SCAN", "program": "dft", "known_error": "In our tests its isomer shifts missed 27 measured ones by 0.12 mm/s on average, and its splittings were typically a quarter off, and too large for tin(II)."}, "notes": ["The parameters are for atoms at rest. Velocities are for the γ ray of 23.87 keV. The splitting has the sign of eQVzz, for the excited level's tabulated quadrupole moment Q of −132 mb (Stone, IAEA, INDC(NDS)-0833, 2021).", "The isomer shift is against CaSnO₃ or SnO₂, from the density at the nucleus by a straight line that is fitted to the measured shifts of 27 sites. How well it ranks similar crystals hasn't been tested.", "Spin–orbit coupling is left out, which can move the gradients at and beside Sn. In our tests it moved some heavy elements' by next to nothing, and Bi's in Bi₂Se₃ by over half."], "values": {"sites": {"Sn": {"isomer_shift_mm_per_s": 1.43, "quadrupole_splitting_mm_per_s": -0.17, "Vzz_1e21_V_per_m2": 1.83, "asymmetry": 0.78, "Vzz_axis": "along b"}}}, "structure": {"cell": {"a": 4.5, "b": 13.538, "c": 5.783}, "sites": [["Pd", "4k", 0, 0, 0.2382], ["Pd", "8n", 0, 0.3346, 0.2436], ["Cu", "2b", 0.5, 0, 0], ["Cu", "2c", 0.5, 0, 0.5], ["Cu", "4i", 0, 0.1676, 0], ["Sn", "4j", 0, 0.1603, 0.5]], "relaxed_in": "r²SCAN", "starting_structure": "a calculated one from the Alexandria database"}, "ground_state": {"method": "r²SCAN", "program": "dft", "energy_above_hull_meV_per_atom": 46, "magnetic_order": "none"}, "notes_on_the_results": {"notes": ["By Löwdin's projections, Sn's valence shell holds 1.34 s and 2.80 p electrons, of which the p orbital along the axis of Vzz holds 0.91 electrons, and the two across it 0.94 each on average. These counts move charge from anions to cations, so they compare only between sites with like neighbours, and to about 0.03 electron. In our tests an imbalance of under 0.2 electron followed the gradient poorly. In a few test crystals an s electron was worth about +3.6 mm/s of shift, and a p electron −0.4."]}, "run_times": {"this_property": ["r²SCAN single point with electric field gradients, 2 runs (12 atoms): 10 s (540 k-points) and 20 s (1,050 k-points) on 16 vCPUs (AMD EPYC).", "r²SCAN single point (12 atoms, 540 k-points): 14 s on 16 vCPUs (AMD EPYC).", "Together these used 12 vCPU-minutes."]}}